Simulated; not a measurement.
{"formula": "AuGa", "space_group": "Pnma", "property": "optical response and colour of a metal", "method": {"name": "r²SCAN", "program": "dft", "known_error": "In our tests on 21 metals, its reflectance near 633 nm missed the measured one by 4 percentage points in the median, but by 19 to 28 in copper, TiN and AuAl₂, and in an earlier test by 38 in VN."}, "notes": ["The spectrum is that of independent particles, without local fields or spin–orbit coupling. The free electrons' damping isn't calculated, but taken as 0.1 eV. The transitions between bands are smeared by 0.1 eV, and their lifetimes, which would smooth peaks and dips, are left out.", "A reflectance is a flat surface's at normal incidence, and the colour is that of its mirror reflection in daylight. They and ε are means over polarisations. The film is free-standing and has that mean ε, and the sunlight is AM1.5G. The sphere is far smaller than the wavelength, and a value for a range is a mean over photon energy.", "r²SCAN puts the filled d bands of Au too high, so any transitions from them begin too low, in a true metal by some tenths of an eV.", "The lowest plasmon is taken as the first energy at which ε₁ rises through zero with an ε₂ under 2, or under 5 if that zero is sharp. The strongest peak of energy loss can lie far higher. Over 8 eV ε₁ often grazes zero, so the plasmon can be many eV wide, and another zero could have counted. Its energy hasn't been tested against measurement."], "values": {"unscreened_plasma_energy_of_free_electrons_eV": 6.33, "least_unscreened_plasma_energy_over_polarisations_eV": 5.2, "polarisation_of_plasmon_and_onset": "along a", "lowest_plasmon_eV": 12.27, "interband_onset_eV": null, "reflectance_percent": {"450 nm": 73, "550 nm": 74, "633 nm": 74, "650 nm": 74}, "permittivity_at_633_nm": {"ε1": -22, "ε2": 35}, "interband_ε2": {"0.5 eV": 60, "0.75 eV": 47, "1 eV": 46, "1.25 eV": 43, "1.5 eV": 48, "2 eV": 32, "3 eV": 11, "5 eV": 4.0}, "plasmonic_quality_−ε1/ε2_at_633_nm": 0.64, "colour_CIELAB": {"L*": 89, "a*": 0, "b*": 0, "C*": 1}, "sunlight_absorbed_by_an_opaque_piece_percent": 27, "daylight_through_a_10_nm_film_percent": 13, "width_of_hyperbolic_range_eV": 0.0, "absorption_of_a_small_sphere_in_water_um2_per_um3": {"400 to 700 nm": 9.2, "700 to 1350 nm": 2.9}, "mean_interband_ε2_from_800_to_2500_nm": 47}, "structure": {"cell": {"a": 6.117, "b": 3.658, "c": 6.344}, "sites": [["Au", "4c", 0.0047, 0.25, 0.1883], ["Ga", "4c", 0.1789, 0.25, 0.5761]], "relaxed_in": "r²SCAN", "starting_structure": "a guess, made by putting other elements into another crystal's structure, and relaxing or resizing it with learned potentials"}, "ground_state": {"method": "r²SCAN", "program": "dft", "energy_above_hull_meV_per_atom": 0, "magnetic_order": "none"}, "notes_on_the_results": {"notes": ["The free electrons' plasma energy is 6.33 eV (7.4 along a, 6.2 along b and 5.2 along c). The plasmon is given for light polarised along a, where the crystal conducts best. With the transitions between bands, the lowest plasmon lies at 12.27 eV, where that polarisation's ε₁ rises through zero and ε₂, with the free electrons' part, is 1.5.", "Up to 8 eV, the mean ε₂ of the transitions between bands has a local peak of 64 at 0.4 eV. For light polarised along a, the ε₂ of the transitions between bands is already over 1 at 0.3 eV, the lowest energy that is looked at, so no onset is given. A clear window, in which it stays under 1 just above the plasmon, is looked for only where the plasmon lies under 5 eV.", "At 633 nm, by axis, ε is −30 + 32i along a, −26 + 40i along b and −12 + 34i along c. Depending on the polarisation, it reflects 79% along a, 76% along b and 69% along c, a contrast of 10 points.", "The absorption of a small sphere of it in water has no strong, clear peak between 0.5 and 5 eV, but rises to 137 μm² per μm³ by 5 eV. The sphere's plasmon needs ε₁ near −3.5 and a small ε₂.", "From 0.85 eV to 1.51 eV, ε₁ is negative for one polarisation and positive for another. But to count as hyperbolic it has to be larger in size than ε₂ in both, and no such range is 0.05 eV wide. Within that stretch it comes nearest at 1.36 eV, where ε is −21 + 48i along a, 7.1 + 48i along b and 1.4 + 45i along c.", "The remaining notes are on the crystal's structure and ground state.", "The crystal's relaxation began in space group P2_1/m with 8 atoms in the primitive cell, and ended within 0.03 Å of the higher symmetry of space group Pnma."]}, "run_times": {"this_property": ["r²SCAN single point with independent-particle optics (8 atoms, 400 k-points, 200-point k-mesh for the optics, 109 bands, k·p interpolation between the k-points): 80 s on 4 vCPUs (AMD EPYC)."]}}